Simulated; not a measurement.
{"formula": "HfC", "space_group": "Fm-3m", "property": "the elastic constants, and the bulk, shear and Young's moduli", "method": {"name": "small strains, starting from the crystal as relaxed in LDA", "program": "our DFT code", "run_in": "LDA", "as_run": ["Our DFT code strained the relaxed crystal, in LDA."], "in_general": "The cell is strained slightly along each independent direction, its atoms are relaxed, and the elastic constants are read from the stresses, in the ground state's own method and magnetic order. The moduli are Hill's means for a dense polycrystal at 0 K. They say how a perfect crystal gives at first, and nothing of when it yields or breaks. Our DFT code, VASP or ABINIT gives the forces and stresses, and our own scripts fit the constants to them. Outside our DFT code they also relax the atoms, and they correct VASP's stress for its cutoff."}, "notes": ["Our DFT code strained the relaxed crystal, in LDA."], "values": {"bulk_modulus_in_GPa": 262, "shear_modulus_in_GPa": 198, "Young's_modulus_in_GPa": 475}, "structure": {"cell": {"a": 4.573}, "sites": [["Hf", "4a", 0, 0, 0], ["C", "4b", 0.5, 0.5, 0.5]], "relaxed_in": "LDA", "starting_structure": "a calculated one from the Materials Project"}, "notes_on_the_results": {"notes": ["Elastic constants in GPa (atoms relaxed under strains of about 2%): C₁₁ = 570, C₁₂ = 108, C₄₄ = 179.", "A polycrystal, by Hill's mean: bulk modulus 262 GPa, shear modulus 198 GPa, Young's modulus 475 GPa, Poisson's ratio 0.20."]}, "run_times": {"this_calculation": ["Our DFT code, LDA relaxation in a fixed cell for the elastic constants, 2 runs (2 atoms, 25×25×25 k-mesh, 1 step): 4 to 7 s each on 16 vCPUs."]}}